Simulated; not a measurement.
{"formula": "TlGaS2", "space_group": "C2/c", "property": "refractive index and optical absorption", "method": {"name": "r²SCAN+rVV10 by independent particles, moved to HSE06's gap, without excitons, local fields, phonons or spin–orbit coupling", "program": "dft", "known_error": "In our tests on 54 crystals with direct gaps over 1.2 eV, it missed the refractive index measured below the gap by 3% on average, while Abbe numbers were about a quarter too high, and absorption near the edge was often only half the measured."}, "notes": ["If p, d or f levels of Tl form a band edge, spin–orbit coupling mixes them, which can brighten a weak or forbidden transition, though not one that parity forbids, and can shrink the spread between polarisations.", "The onsets share the error of HSE06's gap. In our tests on 56 compounds of Tl, Pb or Bi, HSE06 without spin–orbit coupling missed the measured gap by 0.5 eV on average, and was usually too wide.", "Coordinates of k are in the reciprocal axes of the conventional cell.", "The remaining notes are on the crystal's structure and ground state.", "The gap in r²SCAN+rVV10 is typically 20 to 30% too narrow, by our tests.", "With spin–orbit coupling a gap in r²SCAN+rVV10 is usually too narrow, so it needn't be nearer the real one than the gap without."], "caution": "Some of these results are doubtful; see the notes after them.", "structure": {"cell": {"a": 10.28, "b": 10.277, "c": 15.132, "beta": 99.93}, "sites": [["Tl", "8f", 0.0369, 0.1885, 0.3901], ["Tl", "8f", 0.2157, 0.439, 0.1146], ["Ga", "8f", 0.102, 0.1883, 0.6631], ["Ga", "8f", 0.1456, 0.4357, 0.838], ["S", "4e", 0, 0.4313, 0.25], ["S", "4e", 0, 0.9453, 0.25], ["S", "8f", 0.0443, 0.3123, 0.9306], ["S", "8f", 0.2057, 0.0633, 0.5722], ["S", "8f", 0.2427, 0.1885, 0.2487]], "relaxed_in": "r²SCAN+rVV10", "starting_structure": "a calculated one from the Materials Project"}, "values": {"refractive_index_at_long_wavelengths": 2.54, "electronic_permittivity": 6.47, "refractive_index_at_589_nm": 2.72, "refractive_index_at_589_nm_by_polarisation": {"along a": 2.68, "along b": 2.68, "perpendicular to the ab plane": 2.8}, "birefringence_at_long_wavelengths": 0.09, "birefringence_at_589_nm": 0.117, "abbe_number": null, "onset_of_direct_absorption_at_1_per_μm_eV": 2.97, "onset_above_band_gap_eV": 0.69, "onset_of_direct_absorption_at_10_per_μm_eV": 3.62, "direct_absorption_at_589_nm_per_μm": 0, "efficiency_of_an_ideal_solar_cell_0.5_μm_thick_by_direct_absorption_percent": 4.3}, "measured": ["Measured: electronic permittivity 6.35 (in the basal plane, 300 K, Wemple-DiDomenico fit to the visible and near-infrared index).", "Measured: refractive index 2.51 (in the basal plane, 300 K, Wemple-DiDomenico fit to the index from reflection and transmission).", "Measured: refractive index 2.55 (at 1100 nm, in the basal plane, 300 K, reflection and transmission).", "Measured: refractive index 2.65 (at 700 nm, in the basal plane, 300 K, reflection and transmission)."], "ground_state": {"method": "r²SCAN+rVV10", "program": "dft", "energy_above_hull_meV_per_atom": 0, "magnetic_order": "none"}, "notes_on_the_results": {"notes": ["Every transition is moved up by 0.38 eV, which makes the least direct gap 2.38 eV, as in HSE06. The band gap in HSE06 is 2.29 eV, and without phonons nothing is absorbed between the two.", "The transition across r²SCAN+rVV10's least direct gap, at a point near k = (0, 0.13, 0), is forbidden or nearly so: its Kane energy 2|p|²/m is under 0.01 eV. The first transition at that point whose mean Kane energy is 1 eV or more lies 0.53 eV higher.", "Direct absorption that is under 1 per μm, but can still matter in a thick piece, begins at the least direct gap of 2.38 eV.", "Some polarisation reaches 1 per μm at 2.83 eV, and at 3.09 eV all of them do, a spread of 0.26 eV. The first polarisation lies nearly perpendicular to the ab plane and the last along b, 90° apart.", "Up to 9 eV, the mean ε₂, smoothed by 0.1 eV, has a peak of 12 at 5.4 eV.", "The mean index rises by 0.1585 from 656 to 486 nm, for an Abbe number of 10.9, which doesn't count, since the crystal absorbs at or near those wavelengths.", "Sunlight (AM1.5G) offers 9.1 mA/cm² above the band gap of 2.29 eV, of which a film 500 nm thick on a mirror, with no reflection at its front, absorbs 2.4 by direct transitions. With only the radiative loss of a perfect absorber with that gap, a film's efficiency would be 4.3%.", "Spin–orbit coupling, which is left out, narrows the least direct gap by 0.26 eV, and may move the onsets by as much.", "The remaining notes are on the crystal's structure and ground state.", "Learned potentials relaxed some other structures of this formula and put them higher, and DFT didn't calculate them, so one may still be lower.", "The ground state's band edges weren't searched for again with spin–orbit coupling, so its gap with that may be too wide."]}, "run_times": {"this_property": ["HSE06 single point with band energies (32 atoms, 16 k-points, bands at 5 k-points): 44 s on 32 vCPUs (AMD EPYC).", "r²SCAN+rVV10 single point with independent-particle optics (32 atoms, 24 k-points, 12-point k-mesh for the optics, 295 bands, k·p interpolation between the k-points): 66 s on 16 vCPUs (AMD EPYC).", "r²SCAN+rVV10 single point with independent-particle optics (32 atoms, 24 k-points, 1 k-point for the optics, 55 empty bands): 31 s on 16 vCPUs (AMD EPYC).", "Together these used 49 vCPU-minutes."]}}